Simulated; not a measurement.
{"formula": "Cu2ZnSnS4", "space_group": "Pmn2_1", "property": "large polarons", "method": {"name": "r²SCAN, by Fröhlich's model and Feynman's solution of it, from the band masses, the Born charges and the vibrations at Γ", "program": "dft", "known_error": "In our tests on six simple semiconductors and halides, the electrons' coupling lay within 20% of the value that follows from measurements in five (listed by Devreese, arXiv:cond-mat/0004497) and was half of it in CuCl (whose measured phonon we took from memory), and holes, edges of d or f bands and compounds of Pb, Bi or Po weren't tested."}, "notes": ["Spin–orbit coupling is left out. Where an edge is made of the levels of Sn, other than s levels, it can change that carrier's mass severalfold, and the other values change with the mass.", "Masses are in electron masses, at the polar phonons' energy from each band edge, and α is the Fröhlich coupling. The model leaves out short-range forces, which can trap a carrier whatever its α.", "The remaining notes are on the crystal's structure and ground state.", "A real form can lie above another if it is made at high pressure or temperature. DFT can also misrank two forms, as r²SCAN puts rutile above anatase, and hcp Co above bcc.", "r²SCAN puts Cu's and Ag's filled d levels too high, so such a compound's gap is typically 0.6 to 1.1 eV too narrow, and can close."], "caution": "Some of these results are doubtful; see the notes after them.", "structure": {"cell": {"a": 7.607, "b": 6.615, "c": 6.304}, "sites": [["Cu", "4b", 0.2508, 0.1683, 0], ["Zn", "2a", 0, 0.3341, 0.4953], ["Sn", "2a", 0, 0.664, 0.9957], ["S", "2a", 0, 0.3177, 0.867], ["S", "2a", 0, 0.671, 0.383], ["S", "4b", 0.2432, 0.1554, 0.3628]], "relaxed_in": "r²SCAN", "starting_structure": "a calculated one from the Materials Project"}, "values": {"electron_frohlich_coupling": 0.165, "electron_polaron_binding_meV": 5.9, "electron_polaron_mass_m_e": 0.14, "hole_frohlich_coupling": 0.402, "hole_polaron_binding_meV": 15, "hole_polaron_mass_m_e": 0.78, "mean_longitudinal_polar_phonon_meV": 36}, "ground_state": {"method": "r²SCAN", "program": "dft", "energy_above_hull_meV_per_atom": 10, "magnetic_order": "none"}, "notes_on_the_results": {"notes": ["ε∞ is 8.80 and ε₀ is 11.1, and 1/ε∞ − 1/ε₀, as a mean over directions, is 0.0237. The longitudinal polar modes that screen most lie between 30 and 45 meV.", "Electrons, at Γ: the conductivity mass is 0.13, and α uses ⟨√m⟩² = 0.12. Summed over the polar modes, α is 0.16, and with a mean phonon of 36 meV the length √(ħ/2mω) is 29.4 Å. The polaron is bound by 5.9 meV, and its mass is 0.14.", "Holes, at Γ: the conductivity mass is 0.70, and α uses ⟨√m⟩² = 0.83. Summed over the polar modes, α is 0.40, and with a mean phonon of 36 meV the length √(ħ/2mω) is 11.3 Å. The polaron is bound by 14.7 meV, and its mass is 0.78. With the band's anisotropy, the coupling adds to the polaron's mass, to first order, as α = 0.64 would in a round band. By direction and band, the masses run from about 0.13 to 2.4 or more, so one mass stands for them only roughly.", "Each band within 0.12 eV of an edge is calculated out to 0.4 Å⁻¹ from it, and interpolated smoothly between the calculated directions. The conductivity mass is from the carriers' mean squared speed in those bands, by Boltzmann's weights. Their kT is set to two fifths of the phonons' energy, so that a parabolic band's current would be carried at that energy.", "For the coupling and the range of masses, a band is taken as a parabola in each direction, which understates α and the polaron's mass where it flattens further out. Where it doesn't reach the phonons' energy, the parabola is fitted where it comes nearest to that, and is rough. In the coupling, a split-off band counts by its Boltzmann factor at 300 K, or is left out if it's over 0.04 eV away and flat in some direction. A polaron's mass is the conductivity mass times the factor that Feynman's whole solution gives for the ellipsoid that best fits its band.", "With so narrow a calculated gap, ε∞ and a light band's mass can be far off, and the polarons' values with them.", "The remaining notes are on the crystal's structure and ground state.", "Another structure of this formula, a measured one (COD 4328658) in space group I-4, lies 8 meV per atom below the crystal."]}, "run_times": {"this_property": ["r²SCAN DFPT Γ-point phonons, permittivity and Born charges with their ground state (16 atoms, 120 k-points, further k-points of its own for the field's response): 3.6 min on 16 vCPUs (AMD EPYC).", "r²SCAN single point with band energies (16 atoms, 72 k-points, bands at 56 k-points): 18 s on 16 vCPUs (AMD EPYC).", "Together these used 63 vCPU-minutes."]}}